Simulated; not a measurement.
{"formula": "Pb2MnWO6", "space_group": "Fm-3m", "property": "band gap", "method": {"name": "HSE06, without phonons or spin–orbit coupling, but for the values that name the coupling", "program": "dft", "known_error": "In our tests on 44 magnetic insulators of 3d metals, HSE06 missed the measured gap, mostly an edge of absorption, by 0.7 eV on average, and was usually too wide."}, "notes": ["Whether the gap is direct is judged in the zone of the magnetic cell, which is twice as large as the crystal's primitive cell and folds its bands.", "That is with the moments along c, and is only an estimate, since a magnet's band edges may be other states in the two methods.", "The remaining notes are on the crystal's structure and ground state.", "A real form can lie above another if it is made at high pressure or temperature. DFT can also misrank two forms, as r²SCAN puts rutile above anatase, and hcp Co above bcc.", "r²SCAN+U can choose the wrong magnetic order, or give one to a crystal that really has none."], "caution": "The crystal's structure or ground state is in some doubt; see the notes after the results.", "values": {"band_gap_eV": 2.49, "gap_type": "indirect, but nearly direct", "least_direct_gap_eV": 2.51, "band_gap_with_spin_orbit_eV": 2.09, "sizes_of_the_largest_moments_within_atomic_spheres_μB": {"Mn": 4.2}}, "structure": {"cell": {"a": 8.101}, "sites": [["Pb", "8c", 0.25, 0.25, 0.25], ["Mn", "4a", 0, 0, 0], ["W", "4b", 0.5, 0.5, 0.5], ["O", "24e", 0.2633, 0, 0]], "relaxed_in": "r²SCAN+U (U = 1.7 eV on Mn and 3 eV on W)", "starting_structure": "a calculated one from the Materials Project"}, "ground_state": {"method": "r²SCAN+U", "program": "dft", "energy_above_hull_meV_per_atom": 44, "band_gap_eV": 1.69, "band_gap_with_spin_orbit_eV": 1.29, "magnetic_order": "antiferromagnetic"}, "notes_on_the_results": {"notes": ["The gap with spin–orbit coupling is HSE06's, less the 0.40 eV that the coupling takes from the gap in r²SCAN+U on this structure.", "The remaining notes are on the crystal's structure and ground state.", "The crystal lies 44 meV per atom above another structure of this formula, one from the Materials Project in space group Pnma."]}, "run_times": {"this_property": ["HSE06 single point (20 atoms, 32 k-points, spin-polarised): 41 s on 16 vCPUs (AMD EPYC)."]}}